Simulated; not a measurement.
{"formula": "Na2InNpS4", "space_group": "P2/m", "property": "effective masses", "method": {"name": "r²SCAN without spin–orbit coupling or phonons, as the bare bands' conductivity masses, averaged over each edge's carriers at 300 K", "program": "The DFT code and BoltzTraP2 26.3.1", "known_error": "Our tests don't cover masses that fail their checks, or that are from a gap under 0.1 eV."}, "notes": ["Carrier masses, by BoltzTraP2 on the DFT code's bands in r²SCAN without spin–orbit coupling, whose gap is 0.06 eV. They are averaged over the carriers in all of a band edge's valleys at 300 K, with one relaxation time. The figures in these notes are only a guide, and aren't given as values.", "In reality an actinide's 5f bands are much changed by spin–orbit coupling and by correlation, which are left out, so the figures for any edge that is made of them are only a rough guide.", "The remaining notes are on the crystal's structure and ground state.", "A partly filled 5f shell has several states in r²SCAN, and a calculation can end in one that is up to 0.1 eV per atom above the lowest, with another gap and another ranking of the magnetic orders.", "The ground state's moments on neptunium are the spins alone, without the orbital moments that spin–orbit coupling brings. The real moments on neptunium, and their order, may be quite different, or they may vanish.", "r²SCAN puts the filled 5f levels of neptunium too high and the empty ones too low, so the real gap may be much wider than r²SCAN's.", "r²SCAN can choose the wrong magnetic order, or give one to a crystal that really has none."], "caution": "Some of these results are doubtful; see the notes after them.", "structure": {"cell": {"a": 6.853, "b": 3.966, "c": 7.07, "beta": 109.16}, "sites": [["Na", "1a", 0, 0, 0], ["Na", "1e", 0.5, 0.5, 0], ["In", "1f", 0, 0.5, 0.5], ["Np", "1g", 0.5, 0, 0.5], ["S", "2m", 0.2266, 0, 0.7256], ["S", "2n", 0.2446, 0.5, 0.2675]], "relaxed_in": "r²SCAN", "starting_structure": "a calculated one from the Alexandria database"}, "values": {"electron_mass_mₑ": null, "hole_mass_mₑ": null}, "ground_state": {"method": "r²SCAN", "program": "dft", "energy_above_hull_meV_per_atom": 43, "magnetic_order": "antiferromagnetic"}, "notes_on_the_results": {"notes": ["Electrons: 0.24 mₑ at 4° from a, 0.33 along b and 0.77 at 4° from the normal to the ab plane, with a harmonic mean of 0.35. Their density-of-states mass, with all bands and valleys, is 0.53 mₑ. At the edge's own wavevector, the next band of its spin lies 0.67 eV higher. Among the states within 0.1 eV of the edge, that vertical distance falls to about 0.18 eV.", "Holes: 3.90 mₑ along b, 16.5 at 4° from [10−1] and 41.1 at 6° from [101], with a harmonic mean of 8.79. Their density-of-states mass, with all bands and valleys, is 14.1 mₑ. At the edge's own wavevector, the next band of its spin lies 0.03 eV lower. Among the states within 0.1 eV of the edge, that vertical distance falls to zero.", "The magnetic cell is twice as large as the crystal's primitive cell. That folds the bands, so the next band can be the same one, brought from another wavevector.", "With a gap under 0.1 eV the masses are unsure, since a slight error in the levels could close it, or change a light mass greatly."]}, "run_times": {"this_property": ["r²SCAN single point with band energies, 6 runs (16 atoms, 320 k-points, spin-polarised): from 12 min (bands at 263 k-points) to 17 min (bands at 320 k-points) on 16 vCPUs (Intel Xeon), summing to 84 min.", "BoltzTraP2, band interpolation and Boltzmann transport (16 atoms, 12 bands, 738 irreducible k-points): 19 s on 4 vCPUs (AMD EPYC).", "Together these used 22 vCPU-hours."]}}